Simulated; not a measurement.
{"fragment": "CCN", "formula": "C2N", "face": "Ru(0001)", "about": "Part of a survey of atoms and small clusters of C, B, Si and P, some with N or O, which a precursor or co-reactant might leave in the thermal atomic layer deposition of Ru on itself. The slab was cut from the crystal at rev-vdW-DF2's lattice (a = 2.711, c = 4.276 Å), and is 6.4 Å thick, with its lowest 50% of atoms held. In rev-vdW-DF2's tests of this slab with Cl, CO and an adatom, a finer k-mesh than the energies' moved an energy of adsorption by up to 0.01 eV (0.5%), a wider cell (where the site was the same) by 0.01 eV (0.6%), and more held layers by 0.07 eV (3.3%), where the percentages are of those energies' mean size.", "method": "Plane-wave PAW DFT. rev-vdW-DF2 made the structures and vibrations, from starts that learned potentials proposed, and r²SCAN+rVV10, optB88-vdW and RPBE are single points on those structures. optB88-vdW is close kin to rev-vdW-DF2, so their agreement shows little, and RPBE has no dispersion, so it binds large fragments too weakly. A star marks what is adsorbed. Each fragment is alone in its cell on a clean face, where a film that grows is crowded and rough. Energies are electronic, with no zero-point energy unless they say so. The slab is Ru64, with its lowest 32 atoms held, in a cell of 1.02 nm² by 22.5 Å, with a dipole correction. Its k-mesh is 2×2 shifted for structures and 3×3 shifted for energies, which are extrapolated from a Gaussian smearing of 0.2 eV. Each energy had a search for lower electronic states. rev-vdW-DF2's also tested for a magnet, and the other methods have spin only where it found one. Free molecules and solids were relaxed in rev-vdW-DF2 too, in cells and meshes of their own, and each method has one cutoff for them and the slab. Atoms count as bonded within 1.22 times the sum of their covalent radii plus 0.1 Å, and hollows of different stacking aren't told apart. Wavenumbers are with the slab held still, so by the reduced mass the stretch of a bond to one of its atoms is too low, by up to about half where that atom is much the lighter.", "search": "The learned potential PET-MAD relaxed 112 starts, which were made by docking it at random sites. It then tried 64 changes to the lowest. Another learned potential relaxed 144 more starts. DFT relaxed 4 of the proposed structures.", "known_errors": ["Against 9 binding energies of H, O and small molecules on Ru, Rh and Ir, derived from measurements, the mean absolute error was 0.33 eV (29% of the mean size) in rev-vdW-DF2, 0.49 (43%) in r²SCAN+rVV10, 0.33 (29%) in optB88-vdW and 0.29 (25%) in RPBE. In rev-vdW-DF2, all of them were too strong. RPBE's error is mostly that of NH₃ and two alkanes, which it binds too weakly or not at all. In rev-vdW-DF2, 7 differences between them of over 0.2 eV (0.61 on average) were 25% off, and 100% had the right sign. So rev-vdW-DF2 missed our pass mark (0.2 eV and 25%, with differences under 50% off and 85% right in sign). Trends between faces are barely tested. No measured case had a halogen, a precursor or a large ligand, or was on Mo or a compound.", "No measured case had B, Si, P, a bare cluster or a C–C scission, and the error in an energy of formation grows with each atom.", "A random 75 early fragments were searched again, about three times as hard and from another seed. In rev-vdW-DF2 that found a state over 0.1 eV lower (3% of a mean formation energy) in 6 of them, by at most 0.8 eV. The larger ones among them had had about 50 to 65 starts on PET-MAD, where later ones have 112."], "first_starts_that_became_something_else_on_PET-MAD": {"CNC*": 3}, "formation_energy_eV": {"reaction": "2 CH4(g) + NH3(g) → CCN* + 5.5 H2(g)", "rev-vdW-DF2": 3.51, "r²SCAN+rVV10": 3.92, "optB88-vdW": 3.41, "RPBE": 4.09, "range": "0.68 eV, 18% of their mean size (0.51 eV without RPBE)", "signs": "agree"}, "in_rev-vdW-DF2": {"bonded": "C to 3 Ru", "bonds_to_the_slab_Å": {"C1–Ru(s)": [2.03, 2.04, 2.04]}, "own_bonds_Å": {"C1–C2": 1.4, "C2–N3": 1.17}, "bader_charge_e": -0.68, "bader_charges_e": {"C1": -0.45, "C2": 0.82, "N3": -1.05}, "work_function_eV": {"clean": 5.3, "with_it": 6.2}, "d_band_centre_of_the_bonded_atoms_when_clean_eV": -1.46, "largest_move_of_a_slab_atom_Å": 0.12, "wavenumbers_cm-1": "57 59 303 344 345 525 528 1101 2135", "poses_and_their_eV_above_it_on_the_structures_mesh": [["C to 3 Ru", 0.0], ["C to 3 Ru; C to 2 Ru; N to 2 Ru", 0.16], ["C to 3 Ru; C to 2 Ru; N to 1 Ru", 0.18], ["C to 3 Ru; C to 2 Ru; N to 1 Ru", 0.32]], "structure_Å": "C1 0.00 0.00 1.25; C2 -0.02 0.00 2.65; N3 -0.03 0.00 3.82; Ru(s) -1.44 -0.83 0.07; Ru(s) 0.00 1.66 0.07; Ru(s) 1.43 -0.83 0.07"}, "run_times": ["a search for a fragment's poses with the learned potential PET-MAD (67 atoms): 624 s on 16 vCPUs (Intel Xeon).", "relaxations with a learned potential, and not DFT (67 atoms): 11 s on one shared H100.", "rev-vdW-DF2 relaxation of a slab, 5 runs (64 to 67 atoms): 29 to 100 s each on 16 vCPUs (AMD EPYC).", "rev-vdW-DF2 single point on a slab, with a search for lower electronic states, 3 runs (64 to 67 atoms): 16 to 319 s each on 16 vCPUs (AMD EPYC, Intel Xeon).", "r²SCAN+rVV10 single point on a slab, with a search for lower electronic states, 2 runs (64 to 67 atoms): 117 to 130 s each on 16 vCPUs (AMD EPYC).", "optB88-vdW single point on a slab, with a search for lower electronic states, 2 runs (64 to 67 atoms): 32 to 86 s each on 16 vCPUs (AMD EPYC, Intel Xeon).", "RPBE single point on a slab, with a search for lower electronic states, 2 runs (64 to 67 atoms): 24 to 43 s each on 16 vCPUs (AMD EPYC, Intel Xeon).", "rev-vdW-DF2 force constants of an adsorbate by finite differences in the DFT code (67 atoms): 299 s on 16 vCPUs (AMD EPYC)."]}